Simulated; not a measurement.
{"formula": "K2SiAs2", "space_group": "Ibam", "property": "lattice thermal conductivity", "of": {"temperature_K": 300}, "method": {"name": "the phonons' Boltzmann equation with three-phonon, four-phonon and isotope scattering, and wave-like tunnelling between branches, on forces from r²SCAN+rVV10", "program": "The DFT code, phono3py 4.13 and FourPhonon 1.3, with our own scripts for the force constants", "known_error": "In our test of r²SCAN near 300 K on 44 crystals that are bonded in three dimensions, it lay typically 13% above single crystals' measured values and 50% above polycrystals', and one in ten was off by a factor of 2."}, "notes": ["The crystal is taken as perfectly ordered, and any mixing of its elements on one kind of site, as in a solid solution, would usually lower the conductivity, and greatly if their masses differ widely.", "The conductivity is a mean over directions, for the perfect lattice as it is at 0 K, whether or not that survives to this temperature.", "The force constants were fitted to the forces in 128 randomly displaced supercells, with Born charges found by perturbation theory with r²SCAN.", "The strongest bonds set the cubic forces' share, which says little of a loosely held atom.", "The carriers' medians are weighted by the heat that each mode carries, and that of the free path needn't be the product of the other two. These medians follow whichever modes still carry the heat, so more scattering can raise them.", "The carriers' speed along a direction is only its part that way, and the figures that name no direction are of the mean.", "Branches are counted from the lowest at each wavevector.", "The phonons' mesh has 990 wavevectors, and a listed mode's share of the heat is that of all its equivalent wavevectors together. The modes nearest Γ also stand for the longer waves that the mesh misses, so their shares, and those of the lowest frequencies, depend on the mesh.", "Tunnelling between branches is in the conductivity, and is left out of the shares of the heat and of the medians.", "Wavevectors q are in the reciprocal axes of the conventional cell. After ≡ comes the shortest equivalent one.", "The remaining notes are on the crystal's structure and ground state.", "The gap in r²SCAN+rVV10 is typically 20 to 30% too narrow, by our tests."], "values": {"conductivity_W_per_m_K": 1.8, "conductivity_by_axis_W_per_m_K": {"a": 1.3, "b": 0.98, "c": 3.0}, "isotopically_pure_conductivity_W_per_m_K": 1.8, "conductivity_in_100_nm_grains_W_per_m_K": 1.4, "conductivity_by_axis_within_one_100_nm_grain_W_per_m_K": {"a": 0.94, "b": 0.75, "c": 2.4}, "frequency_below_which_heat_is_carried_in_100_nm_grains_cm-1": {"50%": 49, "90%": 215}, "percent_of_heat_by_the_lowest_three_branches_in_100_nm_grains": 64, "lattice_thermal_diffusivity_mm2_per_s": 1.3, "isochoric_heat_capacity_MJ_per_m3_K": 1.33, "heat_carriers": {"median_free_path_nm": 18, "median_speed_km_per_s": 2.1, "median_lifetime_ps": 6.8, "percent_of_heat_capacity_that_carries_half_the_heat": 1.3}, "heat_carriers_along_the_best_direction": {"median_speed_km_per_s": 2.3, "median_lifetime_ps": 5.5, "percent_of_heat_capacity_that_carries_half_the_heat": 0.98}, "heat_carriers_along_the_worst_direction": {"median_speed_km_per_s": 1.4, "median_lifetime_ps": 7.0, "percent_of_heat_capacity_that_carries_half_the_heat": 0.35}, "frequency_below_which_heat_is_carried_cm-1": {"50%": 41, "90%": 169}, "percent_of_heat_by_frequency_cm-1": {"0 to 50": 61, "50 to 100": 20, "100 to 150": 7, "150 to 200": 4, "200 to 250": 1, "250 to 300": 0, "300 to 350": 1, "350 to 400": 7, "over 400": 1}, "percent_of_heat_by_branch": {"1": 21, "2": 25, "3": 26, "4": 4, "5": 1, "6": 0, "7 to 30": 22}, "modes_that_carry_the_most_heat": [{"branch": 3, "at": "q = (0, 1/5, 1/11)", "equivalent_wavevectors": 4, "frequency_cm-1": 26, "speed_km_per_s": 4.6, "lifetime_ps": 27, "percent_of_heat": 3.1}, {"branch": 3, "at": "q = (0, 0, 1/11)", "equivalent_wavevectors": 2, "frequency_cm-1": 25, "speed_km_per_s": 5.1, "lifetime_ps": 32, "percent_of_heat": 2.5}, {"branch": 2, "at": "q = (0, 1/5, 0)", "equivalent_wavevectors": 2, "frequency_cm-1": 9, "speed_km_per_s": 1.8, "lifetime_ps": 190, "percent_of_heat": 2.0}, {"branch": 3, "at": "q = (1/9, 1/5, 1/11)", "equivalent_wavevectors": 8, "frequency_cm-1": 31, "speed_km_per_s": 3.6, "lifetime_ps": 16, "percent_of_heat": 2.0}, {"branch": 3, "at": "q = (1/9, 0, 1/11)", "equivalent_wavevectors": 4, "frequency_cm-1": 29, "speed_km_per_s": 4.3, "lifetime_ps": 18, "percent_of_heat": 1.9}, {"branch": 1, "at": "q = (1/9, 0, 0)", "equivalent_wavevectors": 2, "frequency_cm-1": 10, "speed_km_per_s": 1.9, "lifetime_ps": 140, "percent_of_heat": 1.8}, {"branch": 2, "at": "q = (1/9, 0, 0)", "equivalent_wavevectors": 2, "frequency_cm-1": 11, "speed_km_per_s": 2.0, "lifetime_ps": 110, "percent_of_heat": 1.5}, {"branch": 2, "at": "q = (0, 2/5, 1/11)", "equivalent_wavevectors": 4, "frequency_cm-1": 26, "speed_km_per_s": 4.5, "lifetime_ps": 16, "percent_of_heat": 1.4}], "heat_capacity_weighted_anharmonic_linewidth_percent_of_frequency": 2.4, "cubic_forces_at_classical_thermal_displacements_percent_of_harmonic": 21, "four_phonon_percent_of_heat_carrying_phonons_scattering": 11, "tunnelling_percent_of_conductivity": 6}, "structure": {"cell": {"a": 6.932, "b": 13.216, "c": 6.323}, "sites": [["K", "8j", 0.1629, 0.3563, 0], ["Si", "4a", 0, 0, 0.25], ["As", "8j", 0.1688, 0.101, 0]], "relaxed_in": "r²SCAN+rVV10", "starting_structure": "a calculated one from the Materials Project"}, "ground_state": {"method": "r²SCAN+rVV10", "program": "dft", "energy_above_hull_meV_per_atom": 0, "magnetic_order": "none"}, "notes_on_the_results": {"notes": ["The conductivity would be 13% higher without four-phonon scattering, and unchanged in the relaxation-time approximation.", "Our own correction for the longest sound waves, which phono3py's mesh samples poorly, gives 10% of the conductivity.", "The grains' walls are taken to scatter every phonon. The conductivity in grains includes 0.11 W/(m K) of tunnelling, which was calculated again with the walls' scattering added to the modes' widths. The values by axis within one grain include tunnelling.", "Tunnelling isn't calculated again for the mean values without four-phonon scattering and with one isotope of each element, but is held at 0.11 W/(m K).", "By the fitted force constants, the lowest optical mode at Γ is 68 cm⁻¹, with 94% of its kinetic energy on As; and the lowest mode of the waves that double the cell, at the zone-boundary point q = (0, 0, 1) ≡ (0, 1, 0), is 18 cm⁻¹, moving the atoms mostly along c, with 62% of its kinetic energy on As, 26% on K and 12% on Si. Under 40 cm⁻¹ the fit can be off by tens of cm⁻¹, and can hide a weak instability. A mode can be low because its atoms are heavy, so these shares needn't show which atom is held most loosely.", "A separate calculation of its harmonic spectrum, by frozen waves, found no imaginary mode at its own wavevectors."]}, "run_times": {"this_property": ["Drawing of randomly displaced supercells: 2 s on 4 vCPUs (AMD EPYC).", "r²SCAN+rVV10 single point, 120 runs: from 6 s (40 atoms, 4 k-points) to 22 s (50 atoms, 12 k-points) on 16 vCPUs (AMD EPYC), summing to 23 min.", "r²SCAN+rVV10 single point, 12 runs (30 atoms, 6 k-points): 16 to 26 s each on 4 vCPUs (AMD EPYC), summing to 4.5 min.", "r²SCAN DFPT permittivity and Born charges with their ground state (10 atoms, 48 k-points, further k-points of its own for the field's response): 61 s on 4 vCPUs (Intel Xeon 6975P-C).", "phono3py and FourPhonon, phonon Boltzmann transport with three-phonon scattering and randomly sampled four-phonon processes, after a fit of force constants to given forces (10 atoms, 990 three-phonon q-points): 3.8 min on 16 vCPUs (AMD EPYC).", "Together these used 7.5 vCPU-hours."]}}